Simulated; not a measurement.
{"step": "TaNI* → TaN* + I*", "face": "ε-TaN(10-11)", "about": "Part of a network of reactions for the thermal atomic layer deposition of TaN on itself. The slab was cut from the crystal at rev-vdW-DF2's lattice (a = 5.210, c = 2.913 Å), and is 9.2 Å thick, with its lowest 58% of atoms held and N outermost. In rev-vdW-DF2 it had the lowest surface energy of 12 endings with the film's own formula, of 4 low-index faces that aren't polar, each in its smallest cell. In rev-vdW-DF2's tests of this slab with Cl, CO and an adatom, a finer k-mesh than the energies' moved an energy of adsorption by up to 0.02 eV (0.7%), a wider cell (where the site was the same) by 0.006 eV (0.3%), and more held layers by 0.03 eV (1.1%), where the percentages are of those energies' mean size. Vibrations are taken on a rigid slab, so by the reduced mass the stretch of a bond to one of its N, other than H's, can be a quarter or more too low. The film is taken to be this form of the crystal, though it may grow in another, or be amorphous.", "method": "Plane-wave PAW DFT in our DFT code. rev-vdW-DF2 made the structures and vibrations, from starts that learned potentials proposed, and r²SCAN+rVV10, optB88-vdW and RPBE are single points on those structures. optB88-vdW is close kin to rev-vdW-DF2, so their agreement shows little, and RPBE has no dispersion, so it binds large fragments too weakly. A star marks what is adsorbed. Each fragment is alone in its cell on a clean face, where a film that grows is crowded and rough. Energies are electronic, with no zero-point energy unless they say so. The slab is Ta48N48, with its lowest 56 atoms held, in a cell of 1.12 nm² by 25 Å, with a dipole correction. Its k-mesh is 2×2 shifted for structures and 3×3 shifted for energies, which are extrapolated from a Gaussian smearing of 0.2 eV. Each energy had a search for lower electronic states. rev-vdW-DF2's also tested for a magnet, and the other methods have spin only where it found one. Wavenumbers are with the slab held still, so by the reduced mass the stretch of a bond to one of its atoms is too low, by up to about half where that atom is much the lighter. Reactants and products are each at their lowest found, and apart, from runs that aren't among those timed here. Atoms count as bonded within 1.22 times the sum of their covalent radii plus 0.1 Å, and hollows of different stacking aren't told apart.", "search": "The learned potential PET-MAD began 18 scans and 40 guesses with the bonds half made, and refined the lowest, which it also tried at 24 other places. Another learned potential climbed from 32 copies of the lowest tops. DFT tried 3 of the lowest paths, and a lower one may exist. Moves between sites and conformers are taken to be faster than the step. One calculator jumped between all these structures, which is the likely cause of any warning on its trajectory's energy.", "known_errors": ["Against 15 barriers of small molecules on Ru, Rh, Ir and NiAl, derived from measurements (three are those of functionals that match molecular beams, one of them RPBE), the mean absolute error was 0.41 eV (46% of the mean size) in rev-vdW-DF2, 0.50 (55%) in r²SCAN+rVV10, 0.35 (39%) in optB88-vdW and 0.16 (18%) in RPBE. On average rev-vdW-DF2 put the 7 from the gas 0.56 eV (77%) too low, the 5 splittings on the surface 0.29 eV (31%) too low and the 3 recombinations 0.28 eV (22%) too high. In rev-vdW-DF2, 29 differences between them of over 0.2 eV (0.87 on average) were 58% off, and 86% had the right sign. So rev-vdW-DF2 missed our pass mark (0.2 eV and 25%, with differences under 50% off and 85% right in sign). RPBE met it. Trends between faces are barely tested. No measured case had a halogen, a precursor or a large ligand, or was on Mo or a silicide.", "In all 26 whole reactions that were checked against tabulated enthalpies (of metal halides, carbonyls and RuO₄), all four methods put the way from the gaseous precursor to the film too far uphill, by a mean 1.6 to 1.9 eV a molecule (47% to 57% of the mean size). Their spread doesn't show this error, and how it's shared among the steps is unknown.", "A random 162 steps were searched again on PET-MAD alone, about three times as hard and from another seed. In rev-vdW-DF2 its top was over 0.1 eV lower (about 14% of a typical barrier) in 24, and that much higher in 11. Only 10 of the lower ones were converged saddles that lead to the products, and those were at most 0.5 eV lower.", "As a test of the program alone, VASP made r²SCAN+rVV10 single points on the same structures for 1099 steps of smaller fragments without spin. Its barriers differed from our DFT code's by a mean 0.004 eV (0.6% of their mean size), and by at most 0.03."], "outcome": "The top is a saddle that was converged on DFT's forces, with a negative curvature along its mode. DFT relaxations from its two sides gave the structures before and after it. Those could stop at 0.05 eV/Å, so either may be a shelf and no true minimum.", "top_above_the_reactants_eV": {"rev-vdW-DF2": 0.24, "r²SCAN+rVV10": 0.25, "optB88-vdW": 0.15, "RPBE": 0.37, "range": "0.22 eV, 87% of their mean size (0.10 eV without RPBE)"}, "reaction_energy_eV": {"rev-vdW-DF2": -0.08, "r²SCAN+rVV10": -0.05, "optB88-vdW": -0.14, "RPBE": 0.12, "range": "0.26 eV, of values near zero (0.09 eV without RPBE)", "signs": "differ, but only by RPBE's"}, "rates": {"about": "By transition-state theory, at kT/h over the highest in free energy of the top and the two sides, with no tunnelling, diffusion or count of equivalent paths. Where two fragments meet, a constant is per site, and is to be multiplied by both coverages. The adsorbate's atoms vibrate harmonically on a rigid slab, with imaginary modes and those under 50 cm⁻¹ raised to that, which understates the entropy of what is loosely bound.", "°C": [200, 300, 400], "forward": {"rev-vdW-DF2_zero_point_change_to_the_top_eV": -0.01, "rev-vdW-DF2_prefactor_over_the_top_at_300_°C_per_s": "2.6e+12", "log10_rate_constant_per_s": {"rev-vdW-DF2": [9.9, 10.3, 10.6], "r²SCAN+rVV10": [9.8, 10.2, 10.6], "optB88-vdW": [10.8, 11.1, 11.3], "RPBE": [8.5, 9.2, 9.7], "range": [2.3, 1.9, 1.6], "range_without_RPBE": [1.0, 0.9, 0.7]}}, "backward": {"rev-vdW-DF2_zero_point_change_to_the_top_eV": -0.01, "rev-vdW-DF2_prefactor_over_the_top_at_300_°C_per_s": "2.2e+12", "log10_rate_constant_per_s": {"rev-vdW-DF2": [9.0, 9.6, 10.0], "r²SCAN+rVV10": [9.2, 9.8, 10.2], "optB88-vdW": [9.3, 9.8, 10.2], "RPBE": [9.7, 10.2, 10.5], "range": [0.7, 0.6, 0.5], "range_without_RPBE": [0.3, 0.2, 0.2]}}}, "in_rev-vdW-DF2": {"apart": {"TaNI*": "Ta to 2 N and 4 Ta; N to 2 Ta", "TaN*": "Ta to 1 N and 4 Ta; N to 2 Ta", "I*": "I to 2 Ta"}, "along_the_path": {"before": {"eV_against_the_top_on_the_structures_mesh": -0.07, "parting_Ta1–I2_Å": 2.72, "bonded": "Ta to 1 N and 4 Ta; N to 2 Ta"}, "top": {"eV_against_the_top_on_the_structures_mesh": 0.0, "parting_Ta1–I2_Å": 3.04, "bonded": "Ta to 1 N and 4 Ta; I to 1 Ta; N to 2 Ta"}, "after": {"eV_against_the_top_on_the_structures_mesh": -0.26, "parting_Ta1–I2_Å": 4.45, "bonded": "Ta to 1 N and 4 Ta; I to 2 Ta; N to 2 Ta"}}, "at_the_top": {"bonds_to_the_slab_Å": {"Ta1–N(s)": [2.15], "Ta1–Ta(s)": [2.65, 2.96, 3.13, 3.25], "I2–Ta(s)": [3.29], "N3–Ta(s)": [2.05, 2.23]}, "own_bonds_Å": {"Ta1–I2": 3.04, "Ta1–N3": 1.91}, "bader_charge_e": -0.94, "bader_charges_e": {"Ta1": 1.07, "I2": -0.54, "N3": -1.47}, "work_function_eV": {"clean": 4.28, "with_it": 4.6}, "d_band_centre_of_the_bonded_atoms_when_clean_eV": 0.88, "largest_move_of_a_slab_atom_Å": 0.27, "wavenumbers_cm-1": "9i 40 86 107 127 169 333 521 700", "structure_Å": "Ta1 0.00 0.00 1.19; I2 2.84 0.45 2.19; N3 -1.43 1.22 0.87; Ta(s) 0.75 0.12 -1.35; Ta(s) -2.67 0.17 -0.65; Ta(s) -0.64 2.60 -0.43; Ta(s) -0.63 -2.35 -0.50; N(s) 1.13 -1.44 0.07; Ta(s) 4.76 0.20 -0.46"}}, "run_times": ["a search for a fragment's poses with the learned potential PET-MAD (99 atoms): 648 s on 16 vCPUs (Intel Xeon).", "a search for a step's saddles with the learned potential PET-MAD (99 atoms): 468 s on 16 vCPUs (Intel Xeon).", "rev-vdW-DF2 search for a saddle and its ends in our DFT code, with the learned potential PET-MAD choosing the steps, 2 runs (99 atoms): 480 to 3,112 s each on 16 vCPUs (AMD EPYC, Intel Xeon).", "rev-vdW-DF2 relaxation of a slab in our DFT code (96 atoms): 72 s on 16 vCPUs (AMD EPYC).", "rev-vdW-DF2 single point on a slab in our DFT code, with a search for lower electronic states, 3 runs (96 to 99 atoms): 51 to 1,836 s each on 16 vCPUs (Intel Xeon).", "r²SCAN+rVV10 single point on a slab in our DFT code, with a search for lower electronic states, 2 runs (96 to 99 atoms): 254 to 514 s each on 16 vCPUs (AMD EPYC, Intel Xeon).", "optB88-vdW single point on a slab in our DFT code, with a search for lower electronic states, 2 runs (96 to 99 atoms): 78 to 138 s each on 16 vCPUs (AMD EPYC, Intel Xeon).", "RPBE single point on a slab in our DFT code, with a search for lower electronic states, 2 runs (96 to 99 atoms): 78 to 153 s each on 16 vCPUs (AMD EPYC, Intel Xeon).", "searches for saddles and their ends with a learned potential, and not DFT (99 atoms): 33 s on one shared H100.", "rev-vdW-DF2 force constants of an adsorbate by finite differences in our DFT code (99 atoms): 550 s on 16 vCPUs (Intel Xeon)."]}